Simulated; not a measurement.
{"step": "Rh(EtCp)(cod)* → Rh(cyclo[CH2CH2CHCHCH2CHCHCH])(EtCp)* + H*", "covered_by": "CO*, 9 in the cell, or 5.7 a nm²", "abbreviations": {"EtCp": "ethylcyclopentadienyl, C7H9", "cod": "1,5-cyclooctadiene, C8H12"}, "face": "Rh(111)", "about": "Part of a network of reactions for the thermal atomic layer deposition of Rh on itself. The slab was cut from the crystal at rev-vdW-DF2's lattice (a = 3.811 Å), and is 6.6 Å thick, with its lowest 50% of atoms held. In rev-vdW-DF2's tests of this slab with Cl, CO and an adatom, a finer k-mesh than the energies' moved an energy of adsorption by up to 0.01 eV (0.6%), a wider cell (where the site was the same) by 0.04 eV (2.1%), and more held layers by 0.06 eV (3.0%), where the percentages are of those energies' mean size. The clean slab has no moment in rev-vdW-DF2, but r²SCAN+rVV10 has a magnetic state that is 3 meV an atom lower, which isn't used.", "method": "Plane-wave PAW DFT in our DFT code. rev-vdW-DF2 made the structures and vibrations, from starts that learned potentials proposed, and r²SCAN+rVV10, optB88-vdW and RPBE are single points on those structures. optB88-vdW is close kin to rev-vdW-DF2, so their agreement shows little. RPBE has no dispersion, so it binds large fragments too weakly, to the slab and to each other. A star marks what is adsorbed. Energies are electronic, with no zero-point energy unless they say so. PET-MAD ran with D3 dispersion. The slab is Rh100, with its lowest 50 atoms held, in a cell of 1.57 nm² by 27.5 Å, with a dipole correction. Its k-mesh is 2×2 shifted for structures and 3×3 for energies, which are extrapolated from a Gaussian smearing of 0.2 eV. Each energy had a search for lower electronic states. rev-vdW-DF2's also tested for a magnet, and the other methods have spin only where it found one. In a bond or a structure the slab's atoms are marked (s) and the layer's (l), and z is from the slab's highest atom under the layer alone. Atoms count as bonded within 1.22 times the sum of their covalent radii plus 0.1 Å, and hollows of different stacking aren't told apart. Wavenumbers are with the slab held still, so by the reduced mass the stretch of a bond to one of its atoms is too low, by up to about half where that atom is much the lighter. The layer is held still too, so the stretch of a heavy atom's bond to one of its light atoms can be several times too low. The layer's copies are spectators, and whatever the equation names is added to them. Every structure has that same count, which stay whole on the slab but are arranged anew, and its energy is taken against the layer alone, as its own search arranged it, which needn't be the lowest way. What is added can squeeze the spectators into the rest of a small cell, which can cost more than on a wide face at this coverage. Only a metal atom that is added, bare or in a complex, may bond to spectators, and not if one of its ligands is their like. Any other bond to one counts as another species, and so as another step. Whether such a layer would form, or last at a process's temperature, isn't tested here. Each reactant and product is at its lowest found, in a cell of its own with the whole layer. But Rh(EtCp)(cod)* was sought by landing the free molecule, so a lower form may lie behind a barrier. A path may pass through such a form, and the values still count from the given one.", "the_layer_alone_in_rev-vdW-DF2": {"copies_by_their_bonds": {"C to 3 Rh": 9}}, "search": "The learned potential PET-MAD began 18 scans and 40 guesses with the bonds half made, tried tops in 64 further arrangements of the spectators, and refined the lowest. DFT tried 3 of its lowest paths, and a lower one may exist. Moves between sites, of the spectators too, are taken to be faster than the step.", "known_errors": ["Against 15 barriers of small molecules on Ru, Rh, Ir and NiAl, derived from measurements (three are those of functionals that match molecular beams, one of them RPBE), the mean absolute error was 0.41 eV (46% of the mean size) in rev-vdW-DF2, 0.50 (55%) in r²SCAN+rVV10, 0.35 (39%) in optB88-vdW and 0.16 (18%) in RPBE. On average rev-vdW-DF2 put the 7 from the gas 0.56 eV (77%) too low, the 5 splittings on the surface 0.29 eV (31%) too low and the 3 recombinations 0.28 eV (22%) too high. In rev-vdW-DF2, 29 differences between them of over 0.2 eV (0.87 on average) were 58% off, and 86% had the right sign. So rev-vdW-DF2 missed our pass mark (0.2 eV and 25%, with differences under 50% off and 85% right in sign). RPBE met it. Trends between faces are barely tested. No measured case had a halogen, a precursor or a large ligand, or was on Mo or a silicide.", "In all 26 whole reactions that were checked against tabulated enthalpies (of metal halides, carbonyls and RuO₄), all four methods put the way from the gaseous precursor to the film too far uphill, by a mean 1.6 to 1.9 eV a molecule (47% to 57% of the mean size). Their spread doesn't show this error, and how it's shared among the steps is unknown.", "That check is of clean faces. Among spectators only two values were checked, water's binding among O on Ru and CO's barrier to burning among O on Rh (with 0.44 of a layer, against the measured 0.5), and the mean absolute error was 0.18 eV (20% of the mean size) in rev-vdW-DF2, 0.33 (37%) in r²SCAN+rVV10, 0.18 (21%) in optB88-vdW and 0.27 (30%) in RPBE. These are too few for a pass.", "A lower arrangement may exist. A fragment that is no step's reactant has seldom had such a start.", "Of 161 random states and tops on covered faces, a search twice as long from another seed found one lower by over 0.1 eV for 29 (18%), by 1.12 eV at most, and only a higher one for 25. It found one for 1 of the 2 that had none.", "In 14 random cases with no spin in the narrower cells, VASP's r²SCAN+rVV10 gave the saddles' heights over their two ends within 0.008 eV of this program's on average (1.0% of their mean size), and 0.04 eV at worst."], "outcome": "The top is a saddle that was converged on DFT's forces, with a negative curvature along its mode. DFT relaxations from its two sides gave the structures before and after it. Those could stop at 0.05 eV/Å, so either may be a shelf and no true minimum.", "top_above_the_reactants_eV": {"covered": {"rev-vdW-DF2": 0.96, "r²SCAN+rVV10": 0.98, "optB88-vdW": 0.89, "RPBE": 1.21, "range": "0.32 eV, 32% of their mean size (0.09 eV without RPBE)"}, "clean": {"rev-vdW-DF2": 0.65, "r²SCAN+rVV10": 0.65, "optB88-vdW": 0.65, "RPBE": 0.82}}, "top_above_the_free_molecule_eV": {"covered": {"rev-vdW-DF2": -1.63, "r²SCAN+rVV10": -2.13, "optB88-vdW": -1.84, "RPBE": 1.23, "range": "3.36 eV, 197% of their mean size (0.50 eV without RPBE)", "signs": "differ, but only by RPBE's"}, "clean": {"rev-vdW-DF2": -0.91, "r²SCAN+rVV10": -1.31, "optB88-vdW": -0.97, "RPBE": 1.19}}, "rise_of_the_top_from_the_clean_face_eV": {"rev-vdW-DF2": -0.72, "r²SCAN+rVV10": -0.82, "optB88-vdW": -0.87, "RPBE": 0.04, "range": "0.91 eV, 149% of their mean size (0.15 eV without RPBE)", "signs": "differ, but only by RPBE's"}, "rates": {"about": "By transition-state theory, at kT/h over the highest in free energy of the top and the two sides, with no tunnelling, diffusion or count of equivalent paths. Where two fragments meet, a constant is per site, and is to be multiplied by both coverages. The adsorbate's atoms vibrate harmonically on a rigid slab, with imaginary modes and those under 50 cm⁻¹ raised to that, which understates the entropy of what is loosely bound. They leave out the layer's own vibrations and the entropy of its arrangements. The products apart have no energy here, so no rise to them is counted.", "°C": [200, 300, 400], "forward": {"rev-vdW-DF2_zero_point_change_to_the_top_eV": -0.14, "rev-vdW-DF2_prefactor_over_the_top_at_300_°C_per_s": "1.8e+13", "log10_rate_constant_per_s": {"rev-vdW-DF2": [4.5, 6.1, 7.2], "r²SCAN+rVV10": [4.2, 5.8, 7.0], "optB88-vdW": [5.2, 6.6, 7.7], "RPBE": [1.8, 3.9, 5.3], "range": [3.4, 2.7, 2.4], "range_without_RPBE": [1.0, 0.8, 0.7]}}, "from_the_gas": {"about": "Of an ideal gas that is trapped at every collision, and then either leaves or takes this step, on 15 sites a nm². It assumes a free way to where the path begins, which may be a ready hole in the layer, so the real chance may be orders of magnitude lower.", "collisions_per_site_and_s_at_10_Pa": [4600.0, 4200.0, 3900.0], "log10_chance_per_collision_if_the_way_in_is_free": {"rev-vdW-DF2": [0.0, 0.0, 0.0], "r²SCAN+rVV10": [0.0, 0.0, 0.0], "optB88-vdW": [0.0, 0.0, 0.0], "RPBE": [-16.7, -14.5, -13.0], "range": [16.7, 14.5, 13.0], "range_without_RPBE": [0.0, 0.0, 0.0]}}}, "in_rev-vdW-DF2": {"apart": {"Rh(EtCp)(cod)*": "C to 1 Rh (×4)", "H*": "H to 3 Rh"}, "along_the_path": {"before": {"eV_against_the_top_on_the_structures_mesh": -0.31, "parting_C25–H26_Å": 1.17, "bonded": "H to 1 Rh"}, "top": {"eV_against_the_top_on_the_structures_mesh": 0.0, "parting_C25–H26_Å": 1.57, "bonded": "C to 1 Rh (×2); H to 1 Rh"}, "after": {"eV_against_the_top_on_the_structures_mesh": -0.36, "parting_C25–H26_Å": 2.34, "bonded": "C to 1 Rh (×2); H to 3 Rh"}}, "at_the_top": {"bonds_to_the_slab_Å": {"C25–Rh(s)": [2.45], "H26–Rh(s)": [1.68], "C28–Rh(s)": [2.47]}, "own_bonds_Å": {"C2–C6": 1.53, "Rh1–C9": 2.23, "C6–C9": 1.5, "Rh1–C10": 2.21, "C9–C10": 1.44, "Rh1–C12": 2.19, "C10–C12": 1.43, "Rh1–C14": 2.28, "C12–C14": 1.44, "Rh1–C16": 2.29, "C9–C16": 1.45, "C14–C16": 1.41, "Rh1–C18": 2.17, "Rh1–C20": 2.2, "C18–C20": 1.41, "C20–C22": 1.51, "C22–C25": 1.54, "Rh1–C28": 2.19, "C25–C28": 1.47, "Rh1–C30": 2.13, "C28–C30": 1.45, "C30–C32": 1.52, "C18–C35": 1.51, "C32–C35": 1.53}, "bader_charge_e": 0.58, "bader_charges_e": {"Rh1": 0.52, "C2": 0.03, "C6": 0.06, "C9": -0.08, "C10": -0.08, "C12": -0.09, "C14": -0.08, "C16": -0.07, "C18": -0.07, "C20": -0.09, "C22": 0.05, "C25": -0.07, "C28": -0.19, "C30": -0.09, "C32": 0.04, "C35": 0.06}, "work_function_eV": {"the_layer_alone": 6.86, "with_it": 4.95}, "wavenumbers_cm-1": "871i 34 37 43 51 53 70 81 112 126 142 168 189 213 220 233 245 272 293 310 327 333 359 367 375 427 435 484 525 566 579 597 656 664 688 741 776 779 791 807 809 816 829 853 861 871 879 897 900 911 943 957 970 983 1005 1013 1024 1033 1038 1051 1061 1085 1128 1164 1175 1197 1202 1220 1224 1248 1263 1274 1283 1308 1317 1335 1346 1347 1351 1357 1378 1399 1405 1409 1420 1424 1433 1448 1456 1463 1629 2770 2830 2868 2911 2917 2923 2963 2967 2977 2997 3016 3018 3029 3036 3040 3054 3132 3140 3147 3155", "to_the_nearest_spectators_Å": ["H17–O(l) 2.42", "H3–O(l) 2.48", "H23–O(l) 2.56"], "structure_Å": "Rh1 0.00 0.00 4.40; C2 -4.54 -0.56 3.49; H3 -4.78 0.46 3.81; H4 -4.88 -1.27 4.26; H5 -5.11 -0.77 2.57; C6 -3.04 -0.72 3.22; H7 -2.77 -0.11 2.33; H8 -2.81 -1.77 2.98; C9 -2.21 -0.28 4.39; C10 -1.63 -1.11 5.40; H11 -1.67 -2.20 5.43; C12 -0.98 -0.25 6.34; H13 -0.44 -0.58 7.23; C14 -1.22 1.12 5.96; H15 -0.86 2.00 6.49; C16 -1.97 1.10 4.77; H17 -2.28 1.97 4.19; C18 1.93 -0.70 5.10; H19 1.85 -0.83 6.19; C20 2.09 0.63 4.66; H21 2.06 1.43 5.41; C22 2.69 1.02 3.33; H23 3.24 1.97 3.42; H24 3.42 0.28 2.99; C25 1.54 1.23 2.34; H26 2.60 1.16 1.18; H27 1.12 2.24 2.42; C28 0.48 0.21 2.28; H29 -0.51 0.58 1.95; C30 0.58 -1.17 2.72; H31 -0.28 -1.80 2.49; C32 1.90 -1.91 2.89; H33 1.78 -2.95 2.52; H34 2.68 -1.45 2.25; C35 2.36 -1.94 4.35; H36 3.45 -2.08 4.41; H37 1.90 -2.81 4.85; Rh(s) 1.64 1.80 -0.05; Rh(s) 0.26 -0.50 -0.08; O(l) -1.18 3.33 2.52; O(l) -4.85 2.60 2.55; O(l) 5.52 2.71 2.51"}}, "doubts": ["The barrier to getting through the layer from the gas has no estimate here, and may be what limits this step."], "run_times": ["a search for a fragment's layers with the learned potential PET-MAD (162 atoms): 3,281 s on 16 vCPUs (AMD EPYC).", "anneals by molecular dynamics, and relaxations with a learned potential, and not DFT (118 atoms): 119 s on one shared H100.", "relaxations with a learned potential, and not DFT (118 atoms): 2 s on one shared H100.", "rev-vdW-DF2 relaxation of a slab in our DFT code, 4 runs (118 atoms): 148 to 1,410 s each on 16 vCPUs (AMD EPYC, Intel Xeon).", "rev-vdW-DF2 single point on a slab in our DFT code, with a search for lower electronic states, 4 runs (118 to 155 atoms): 60 to 3,550 s each on 16 vCPUs (AMD EPYC, Intel Xeon).", "a search for a fragment's poses with the learned potential PET-MAD (137 atoms): 1,999 s on 16 vCPUs (Intel Xeon).", "a search for a step's saddles with the learned potential PET-MAD, 2 runs (137 to 155 atoms): 2,618 to 4,446 s each on 16 vCPUs (AMD EPYC, Intel Xeon).", "a search for a fragment's poses among spectators with the learned potential PET-MAD (155 atoms): 630 s on 16 vCPUs (AMD EPYC).", "rev-vdW-DF2 search for a saddle and its ends in our DFT code, with the learned potential PET-MAD choosing the steps (155 atoms): 6,591 s on 16 vCPUs (Intel Xeon).", "r²SCAN+rVV10 single point on a slab in our DFT code, with a search for lower electronic states, 2 runs (118 to 155 atoms): 494 to 762 s each on 16 vCPUs (AMD EPYC, Intel Xeon).", "optB88-vdW single point on a slab in our DFT code, with a search for lower electronic states, 2 runs (118 to 155 atoms): 173 to 214 s each on 16 vCPUs (AMD EPYC).", "RPBE single point on a slab in our DFT code, with a search for lower electronic states, 2 runs (118 to 155 atoms): 104 to 326 s each on 16 vCPUs (AMD EPYC, Intel Xeon).", "rev-vdW-DF2 force constants of an adsorbate by finite differences in our DFT code, 7 runs (155 atoms): 1,193 to 3,829 s each on 16 vCPUs (AMD EPYC, Intel Xeon)."]}